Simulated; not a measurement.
{"formula": "USbAs", "space_group": "P4/nmm", "property": "Bader charges", "method": {"name": "r²SCAN, with Bader's analysis of the density", "program": "our DFT code", "known_error": "In our tests on over 100 crystals, our DFT code's and VASP's mean charges of an element differed by 0.01 e in the median, and by about 0.3 e at most, in perchlorates, where our DFT code's match a calculation with all the electrons."}, "notes": ["A Bader charge is not an oxidation state: in a salt it's usually smaller, and in an alloy it also counts how the atoms share the space.", "Our own script averages the atoms' charges, and gives any maximum of the density on a bond between two like atoms of a non-metal or metalloid to those atoms.", "Electrons between the atoms, as in an electride, count as an atom's unless the density has a maximum there.", "The values leave out spin–orbit coupling.", "The remaining notes are on the crystal's structure and ground state.", "A partly filled 5f shell has several states in r²SCAN, and a calculation can end in one that is up to 0.1 eV per atom above the lowest, with another gap and another ranking of the magnetic orders. In our tests, r²SCAN's volumes for metals with moments on uranium ran from 4% too small to 7% too large.", "DFT can miss strong correlation in the 5f bands of uranium, so the real states at the Fermi level may be quite different.", "r²SCAN can give a metal moments that are too large, or that the real one lacks, and can choose the wrong order."], "caution": "The crystal's structure or ground state is in some doubt; see the notes after the results.", "values": {"mean_charges_e": {"U": 1.65, "Sb": -0.39, "As": -1.26}, "mean_basin_volumes_Å3": {"U": 21.4, "Sb": 25.9, "As": 27.2}}, "structure": {"origin_choice": 2, "cell": {"a": 4.16, "c": 8.615}, "sites": [["U", "2c", 0.25, 0.25, 0.3025], ["Sb", "2a", 0.75, 0.25, 0], ["As", "2c", 0.25, 0.25, 0.6398]], "relaxed_in": "r²SCAN", "starting_structure": "a measured one from the Crystallography Open Database"}, "ground_state": {"method": "r²SCAN", "program": "our DFT code", "energy_above_hull_meV_per_atom": 23, "magnetic_order": "antiferromagnetic"}, "notes_on_the_results": {"notes": ["The remaining notes are on the crystal's structure and ground state.", "The ground state's moments on uranium are the spins alone, without the orbital moments that spin–orbit coupling brings. The real moments on uranium, and their order, may be quite different, and in many such metals they vanish.", "In its magnetic order, a distortion strains the crystal by up to 0.8% and shifts atoms by up to 0.05 Å, which is averaged out in the structure that is given."]}, "run_times": {"this_property": ["Our DFT code, r²SCAN single point with Bader charges (12 atoms, 300 k-points, spin-polarised): 89 s on 16 vCPUs (AMD EPYC)."]}}